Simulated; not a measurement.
{"formula": "SrThAs2", "space_group": "R-3m", "property": "band gap", "method": {"name": "HSE06, without phonons or spin–orbit coupling, but for the values that name the coupling", "program": "dft", "known_error": "In our tests on 27 semiconductors to which it gave under 1 eV, HSE06 missed the measured gap by 0.2 eV on average."}, "notes": ["The change that spin–orbit coupling makes to the gap is from HSE06 made self-consistent with it.", "In our tests on 16 gaps under 4 eV, HSE06 with the coupling was 0.2 eV narrower than measured on average, and it can be 1 eV narrower in an ionic crystal.", "Coordinates of k are in the reciprocal axes of the conventional cell."], "structure": {"cell": {"a": 4.347, "c": 21.483}, "sites": [["Sr", "3a", 0, 0, 0], ["Th", "3b", 0, 0, 0.5], ["As", "6c", 0, 0, 0.2425]], "relaxed_in": "r²SCAN+rVV10", "starting_structure": "a calculated one from the Alexandria database"}, "values": {"band_gap_eV": 0.74, "gap_type": "indirect", "valence_top_at": "Γ", "conduction_bottom_at": "zone-boundary point k = (0, 0.5, 1)", "least_direct_gap_eV": 1.16, "least_direct_gap_at": "zone-boundary point k = (0, 0.5, 1)", "band_gap_with_spin_orbit_eV": 0.6, "least_direct_gap_with_spin_orbit_eV": 0.99}, "ground_state": {"method": "r²SCAN+rVV10", "program": "dft", "energy_above_hull_meV_per_atom": 0, "band_gap_eV": 0.65, "band_gap_with_spin_orbit_eV": 0.53, "magnetic_order": "none"}, "run_times": {"this_property": ["HSE06 single point with band energies (4 atoms, 108 k-points, bands at 1 k-point): 10 s on 16 vCPUs (AMD EPYC).", "HSE06 single point (4 atoms, 32 k-points): 4 s on 16 vCPUs (AMD EPYC).", "HSE06+SOC single point (4 atoms, 32 k-points): 22 s on 16 vCPUs (AMD EPYC).", "Together these used 9.6 vCPU-minutes."]}}